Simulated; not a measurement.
{"formula": "Bi", "space_group": "R-3m", "property": "the elastic constants, and the bulk, shear and Young's moduli", "method": {"name": "small strains, starting from the crystal as relaxed in LDA", "program": "our DFT code", "run_in": "LDA", "as_run": ["Our DFT code strained the relaxed crystal, in LDA."], "by_quantity": ["bulk modulus: LDA, Hill's mean"], "in_general": "The cell is strained slightly along each independent direction, its atoms are relaxed, and the elastic constants are read from the stresses, in the ground state's own method and magnetic order. The moduli are Hill's means for a dense polycrystal at 0 K. They say how a perfect crystal gives at first, and nothing of when it yields or breaks. Our DFT code, VASP or ABINIT gives the forces and stresses, and our own scripts fit the constants to them. Outside our DFT code they also relax the atoms, and they correct VASP's stress for its cutoff."}, "notes": ["Our DFT code strained the relaxed crystal, in LDA."], "structure": {"cell": {"a": 4.493, "c": 11.491}, "sites": [["Bi", "6c", 0, 0, 0.2374]], "relaxed_in": "LDA", "starting_structure": "a measured one from the Crystallography Open Database"}, "values": {"bulk_modulus_in_GPa": 44, "shear_modulus_in_GPa": 20, "Young's_modulus_in_GPa": 52}, "notes_on_the_results": {"notes": ["Elastic constants in GPa (atoms relaxed under strains of about 2%, x along a and y in the plane of a and b): C₁₁ = 88.7, C₁₂ = 27.9, C₁₃ = 30.7, C₃₃ = 49.8, C₄₄ = 18.4, C₁₄ = −11.3.", "A polycrystal, by Hill's mean: bulk modulus 43.5 GPa, shear modulus 19.8 GPa, Young's modulus 51.6 GPa, Poisson's ratio 0.30."]}, "run_times": {"this_calculation": ["Our DFT code, LDA relaxation in a fixed cell for the elastic constants, 4 runs (2 atoms, 18×18×18 k-mesh): from 20 s (5 steps) to 39 s (6 steps) on 16 vCPUs, summing to 2.0 min."]}}